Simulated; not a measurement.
{"formula": "Mg4Te3S", "space_group": "Pmm2", "property": "spin–orbit splittings at the band edges", "method": {"name": "r²SCAN with spin–orbit coupling", "program": "dft", "known_error": "In our tests on 11 semiconductors with no atom heavier than tellurium, r²SCAN's split-off energies were typically 5% under the measured ones (in Carrier and Wei, arXiv:cond-mat/0403409), while its gaps are usually too narrow, and its spin splittings have had only one test against measurement (Sakano et al., arXiv:1205.3005)."}, "notes": ["The bands, and so the gap, were made self-consistent with spin–orbit coupling, with no atom moved.", "Coordinates of k are in the reciprocal axes of the conventional cell.", "The remaining notes are on the crystal's structure and ground state.", "The gap in r²SCAN+rVV10 is typically 20 to 30% too narrow, by our tests."], "caution": "The crystal's structure or ground state is in some doubt; see the notes after the results.", "values": {"r²SCAN_gap_without_the_coupling_eV": 2.39, "r²SCAN_gap_with_the_coupling_eV": 2.3, "valence_top_at": "near k = (0.01, 0.5, 0)", "conduction_bottom_at": "Γ", "valence_spin_splitting_meV": 7, "valence_spin_splitting_coefficient_α_eV_Å": 0.24, "conduction_spin_splitting_meV": 0, "conduction_spin_splitting_coefficient_α_eV_Å": "under 0.05"}, "structure": {"cell": {"a": 4.413, "b": 8.891, "c": 6.171}, "sites": [["Mg", "1a", 0, 0, 0], ["Mg", "1b", 0, 0.5, 0.0623], ["Mg", "2h", 0.5, 0.2737, 0.4969], ["Te", "1c", 0.5, 0, 0.2703], ["Te", "2g", 0, 0.2645, 0.7666], ["S", "1d", 0.5, 0.5, 0.2635]], "relaxed_in": "r²SCAN+rVV10", "starting_structure": "a calculated one from the Materials Project"}, "ground_state": {"method": "r²SCAN+rVV10", "program": "dft", "energy_above_hull_meV_per_atom": 44, "magnetic_order": "none"}, "notes_on_the_results": {"notes": ["Without the coupling, neither edge is a threefold level that lies clear of the other bands, so no split-off energy is given.", "Spins at the valence edge: the band's two branches lie 7.1 meV apart. The edge lies 0.015 Å⁻¹ from the zone-boundary point k = (0, 0.5, 0), where time reversal makes them meet, and under 1 meV higher than the band there. Near that point they part by 2αk, with a linear coefficient α of 0.24 eV Å along [1 0 0] and next to nothing across it. The spins keep mostly to one axis, along [0 1 0]. Their component along it makes up 100% of their squared length, with each direction of k weighted by its splitting squared. By the same measure, Rashba's pattern makes up 54%.", "Spins at the conduction edge: the band's two branches lie within 1 meV of each other. Near Γ they have no splitting that is linear in k, or one with a coefficient under 0.05 eV Å.", "The remaining notes are on the crystal's structure and ground state.", "Another structure of this formula, one from Alexandria in space group Pmn2_1, lies 15 meV per atom below the crystal."]}, "run_times": {"this_property": ["r²SCAN single point, 2 runs (8 atoms): 7 s (36 k-points) and 11 s (144 k-points) on 4 vCPUs (AMD EPYC).", "r²SCAN single point with band energies, 3 runs (8 atoms, 36 k-points): from 6 s (bands at 7 k-points) to 16 s (bands at 79 k-points) on 4 vCPUs (AMD EPYC), summing to 31 s.", "r²SCAN+SOC single point with band energies (8 atoms, 36 k-points, with a search for the band edges over many further k-points): 25 s on 16 vCPUs (AMD EPYC).", "Together these used 9.9 vCPU-minutes."]}}